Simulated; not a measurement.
{"formula": "ZrV2Pd4As4", "space_group": "Pm", "property": "magnetic ground state among collinear orders", "method": {"name": "r²SCAN", "program": "dft", "known_error": "On metals of V to Ni other than oxides and halides in our tests, it told rightly whether a magnet has a net moment or is an antiferromagnet in 82 of 96, made strong magnets' net moments 14% too large on average, and gave moments to 13 of 22 that have no magnetic order. Its competing phases and elements may have used any of our builds. Put on one zero, their energies agreed within 0.13 meV per atom in nine of ten, but about one magnetic run in fifty ended in another state."}, "notes": ["The moments are spins alone, and a site's is that within a sphere whose radius is about 0.4 of its atom's shortest bond.", "A label such as V1 counts that element's sites, in the structure's order.", "Plain r²SCAN's moments in the antiferromagnetic metals that we tested were about right where the measured ones are large, but 1 to 2 μB too high where those are about 2 μB or less. Plain r²SCAN also gives moments, small or large, to many metals that have no magnetic order."], "caution": "Some of these results are doubtful; see the notes after them.", "values": {"magnetic_order": "antiferromagnetic", "kind_of_order_is_decided_in_this_method": true, "net_moment_μB_per_formula_unit": 0.0, "site_moments_μB": {"V1": [2.02, -2.02], "V2": [1.73, -1.73], "Pd4": [0.07, -0.07], "As3": [0.05, -0.05], "As4": [0.05, -0.05]}, "list_of_orders": [{"order": "the ground state's order (spins opposed in all of the V1–V2 pairs at 3.28 Å, all at 3.36 Å, all of the V1–V1 pairs at 3.92 Å and none of the V1–V2 pairs at 7.23 Å)", "energy_meV_per_magnetic_atom": -53}, {"order": "spins opposed in all of the V1–V2 pairs at 3.28 Å, all at 3.36 Å, all of the V1–V1 pairs at 3.92 Å and all of the V1–V2 pairs at 7.23 Å", "energy_meV_per_magnetic_atom": -44}, {"order": "spins opposed in all of the V1–V2 pairs at 3.28 Å, all at 3.36 Å, none of the V1–V1 pairs at 3.92 Å and all of the V1–V2 pairs at 7.23 Å", "energy_meV_per_magnetic_atom": -39}, {"order": "parallel spins", "energy_meV_per_magnetic_atom": 0}]}, "structure": {"cell": {"a": 6.28, "b": 3.94, "c": 7.544, "beta": 90.5}, "sites": [["Zr", "1a", 0, 0, 0], ["V", "1b", 0.0805, 0.5, 0.3777], ["V", "1b", 0.5751, 0.5, 0.5006], ["Pd", "1a", 0.3845, 0, 0.2542], ["Pd", "1a", 0.8973, 0, 0.6234], ["Pd", "1b", 0.1845, 0.5, 0.744], ["Pd", "1b", 0.6846, 0.5, 0.1191], ["As", "1a", 0.3162, 0, 0.5743], ["As", "1a", 0.7926, 0, 0.3143], ["As", "1b", 0.287, 0.5, 0.0698], ["As", "1b", 0.7606, 0.5, 0.797]], "relaxed_in": "r²SCAN", "starting_structure": "a calculated one from the Open Quantum Materials Database"}, "ground_state": {"method": "r²SCAN", "program": "dft", "energy_above_hull_meV_per_atom": 68}, "notes_on_the_results": {"notes": ["By their coarse meshes of k-points, the list's energies can be several meV off.", "Spins are opposed in all of the V1–V2 pairs at 3.23 Å and in all at 3.31 Å.", "This is the lowest state found from 17 collinear starts. The list's distances and energies, per V, are from rougher runs with fewer k-points, on the structure relaxed from parallel spins. With the two compared states relaxed and with the full k-points, this state lies 67 meV per V below parallel spins. The list leaves out further states, from −39 up."]}}